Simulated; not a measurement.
{"material": "amorphous Ge₃₀Te₂₆S₂₄Se₂₀", "nominal_atomic_percent": {"Ge": 30.0, "S": 24.0, "Se": 20.0, "Te": 26.0}, "how_its_cells_were_made": "A learned potential (a NEP) cooled 6 melts of about 100 atoms (starting temperature 1200 K) at 0.7 K/ps, under 0.3 GPa, and another, PET-MAD, annealed them. VASP, in r²SCAN+rVV10 without spin, then relaxed each glass's atoms and volume at 0 K. The melts were cooled under a load, which was chosen to bring six trial glasses near their measured densities. So fast a quench leaves more disorder than a real glass has, and the composition may really crystallise or unmix.", "cell": "Number 1 of 6. One cell's values scatter about the glass's.", "atoms_in_the_cell": {"Ge": 30, "S": 24, "Se": 20, "Te": 26}, "structure": {"method": "A learned potential's quench, last relaxed in r²SCAN+rVV10 by our DFT code.", "cubic_cell_side_angstrom": 14.612, "positions_angstrom": {"Ge": [[3.78, 14.12, 2.16], [2.8, 2.8, 9.24], [1.55, 12.09, 14.61], [2.37, 5.93, 10.67], [1.73, 5.49, 7.33], [6.5, 12.75, 11.02], [13.8, 5.73, 1.01], [4.3, 2.66, 1.6], [4.31, 9.45, 6.3], [12.33, 13.34, 9.02], [5.45, 0.23, 9.17], [10.75, 3.37, 13.08], [12.08, 6.11, 4.07], [1.61, 10.64, 12.05], [8.25, 7.35, 1.55], [12.99, 11.11, 12.09], [0.87, 4.99, 3.92], [9.08, 14.56, 12.81], [5.51, 6.16, 0.44], [14.2, 0.28, 7.27], [9.43, 11.74, 11.13], [10.85, 4.77, 9.61], [3.66, 7.85, 12.63], [9.3, 11.01, 2.17], [9.41, 6.43, 6.31], [0.0, 12.78, 3.11], [12.91, 5.44, 7.53], [6.75, 8.47, 7.87], [2.21, 10.9, 4.62], [9.22, 9.96, 5.49]], "S": [[1.04, 9.96, 14.14], [0.03, 4.06, 7.3], [4.81, 7.43, 6.99], [5.87, 10.6, 7.37], [14.55, 13.32, 0.95], [1.58, 7.03, 12.44], [12.37, 0.89, 8.37], [2.01, 3.12, 4.36], [6.19, 6.39, 2.51], [1.66, 12.85, 12.52], [12.46, 7.15, 2.16], [1.57, 3.85, 10.79], [4.5, 13.01, 10.02], [12.53, 13.25, 11.19], [1.56, 7.05, 8.91], [11.13, 4.1, 7.44], [7.54, 14.49, 9.88], [3.53, 4.22, 7.67], [7.4, 10.82, 10.4], [7.86, 8.19, 5.58], [4.11, 7.92, 0.17], [14.07, 1.06, 5.15], [13.33, 4.25, 4.11], [9.93, 5.67, 4.1]], "Se": [[4.69, 6.26, 11.17], [10.67, 9.73, 3.66], [4.19, 9.84, 3.93], [2.14, 10.28, 6.89], [1.4, 6.0, 1.84], [14.6, 10.1, 10.48], [0.23, 10.43, 3.39], [3.82, 9.94, 11.54], [4.6, 4.04, 14.29], [7.42, 6.69, 13.8], [8.88, 13.05, 3.29], [2.44, 1.22, 1.17], [14.05, 12.53, 7.56], [12.8, 6.15, 9.77], [3.63, 11.99, 1.09], [10.65, 2.71, 10.69], [1.72, 6.71, 5.32], [12.7, 7.33, 6.05], [4.75, 2.15, 10.42], [7.41, 9.85, 1.38]], "Te": [[12.59, 14.11, 4.13], [6.74, 13.4, 13.49], [8.68, 2.82, 4.91], [13.27, 6.61, 13.25], [8.19, 2.61, 13.12], [4.11, 4.13, 3.77], [11.02, 11.39, 0.25], [2.16, 13.57, 4.45], [7.13, 4.81, 6.18], [1.82, 0.48, 8.62], [5.28, 0.53, 6.59], [10.62, 5.94, 13.52], [10.84, 9.9, 7.56], [10.59, 2.56, 1.61], [10.9, 9.48, 11.2], [9.26, 9.61, 13.59], [13.66, 3.05, 1.05], [9.95, 12.36, 8.39], [6.16, 0.83, 2.11], [8.06, 0.76, 6.53], [8.82, 6.36, 9.8], [7.16, 4.41, 8.94], [10.5, 14.47, 0.6], [13.21, 2.48, 13.08], [7.47, 11.82, 5.08], [7.89, 3.19, 1.21]]}}, "density": {"method": "The volume that VASP's r²SCAN+rVV10 gave after the learned potential's quench.", "known_error": "It was about 4% under the measured density in 32 chalcogenide glasses and films.", "g_per_cm3": 4.18}, "thermal_conductivity": {"method": "Calculated by the harmonic theory of Allen and Feldman, in r²SCAN+rVV10 without spin, by our plane-wave PAW DFT code. That relaxed the cell's atoms again at its volume, to 0.003 eV/Å, and found its force constants by perturbation theory, at 300 eV and Γ. They were interpolated to 4×4×4 wavevectors, with the long-ranged forces of the Born charges. A mode's diffusivity sums its couplings to the others by the heat flux, and we gave that sum's delta function a Gaussian's standard deviation of 0.44 meV, which is four spacings of the lower half of the modes. The modes have Bose–Einstein statistics, and the structure is frozen at every temperature. Anharmonicity, the long free paths of sound waves, any electrons' heat and a film's interfaces are left out.", "known_error": "It usually reads low, and it failed its check on changes. For about 35 chalcogenide glasses and films at room temperature, it gave a median of about 0.75 of the measured value, and 0.6 to 1.15 for eight in ten. Most bulk selenides read about 0.7, as did Ge₂Sb₂Te₅, the best-measured film, while one laboratory's films and two Te-rich glasses mostly read high. It followed the changes among bulk Ge–Ga–Se glasses, but among like tellurides it did worse than assuming none. Other temperatures are unchecked, and many such glasses soften or crystallise below 600 K.", "at_300_k_w_per_m_k": 0.128, "along_x_y_and_z_at_300_k_w_per_m_k": [0.125, 0.116, 0.142], "by_temperature_w_per_m_k": {"100 K": 0.114, "150 K": 0.122, "200 K": 0.125, "250 K": 0.127, "300 K": 0.128, "400 K": 0.129, "500 K": 0.129, "600 K": 0.129}}, "dielectric_response": {"method": "Perturbation theory in r²SCAN+rVV10 by our DFT code, on one shifted k-point, with the ions' part from the harmonic modes at Γ. One soft mode can dominate that part in a cell.", "known_error": "These weren't checked against measurements, and defect levels in a quenched cell's gap can inflate them. In 99 chalcogenide cells the electronic constant was a median 6% above that of a method in VASP, and the static one 9%. In this cell, the program warned that the k-points may be too few for this response.", "electronic_dielectric_constant": 7.43, "static_dielectric_constant": 12.2, "mean_born_charges_e": {"Ge": 2.36, "S": -1.67, "Se": -1.34, "Te": -0.15}}, "run_times": ["r²SCAN+rVV10 relaxation, perturbation theory with a field and Allen–Feldman sums in our DFT code (100 atoms): 994 s on 16 vCPUs (AMD EPYC)."]}